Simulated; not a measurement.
{"formula": "SrPd2ZnAl", "space_group": "I-4m2", "property": "Bader charges", "method": {"name": "r²SCAN, with Bader's analysis of the density", "program": "our DFT code", "known_error": "In our tests on over 100 crystals, our DFT code's and VASP's mean charges of an element differed by 0.01 e in the median, and by about 0.3 e at most, in perchlorates, where our DFT code's match a calculation with all the electrons."}, "notes": ["A Bader charge is not an oxidation state: in a salt it's usually smaller, and in an alloy it also counts how the atoms share the space.", "Our own script averages the atoms' charges, and gives any maximum of the density on a bond between two like atoms of a non-metal or metalloid to those atoms.", "Electrons between the atoms, as in an electride, count as an atom's unless the density has a maximum there."], "values": {"mean_charges_e": {"Sr": 1.4, "Pd": -1.53, "Zn": 0.19, "Al": 1.46}, "mean_basin_volumes_Å3": {"Sr": 18.7, "Pd": 27.6, "Zn": 15.6, "Al": 10.5}}, "structure": {"cell": {"a": 4.235, "c": 11.154}, "sites": [["Sr", "2a", 0, 0, 0], ["Pd", "4e", 0, 0, 0.3754], ["Zn", "2c", 0, 0.5, 0.25], ["Al", "2d", 0, 0.5, 0.75]], "relaxed_in": "r²SCAN", "starting_structure": "a calculated one from the Alexandria database"}, "ground_state": {"method": "r²SCAN", "program": "our DFT code", "energy_above_hull_meV_per_atom": 68, "magnetic_order": "none"}, "run_times": {"this_property": ["Our DFT code, r²SCAN single point with Bader charges (5 atoms, 864 k-points): 16 s on 4 vCPUs (AMD EPYC)."]}}